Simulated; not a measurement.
{"formula": "LiUO2(AsO4)·4H2O", "space_group": "P4/n", "property": "refractive index and optical absorption", "method": {"name": "r²SCAN with spin–orbit coupling, by independent particles, with the shift that would give HSE06's gap without the coupling, and without excitons, local fields or phonons", "program": "dft", "known_error": "In our tests it missed 15 measured gaps of compounds of Tl, Pb or Bi by 0.4 eV on average, mostly too low, and eight refractive indices were 4% too high."}, "notes": ["Each transition is smeared by 0.1 eV, which limits how well an onset is placed.", "The onsets share the error of HSE06's gap.", "The remaining notes are on the crystal's structure and ground state.", "Where empty 5f levels set the gap, that in r²SCAN+rVV10 can be far narrower than a hybrid functional's, and we haven't tested it against measurement.", "With spin–orbit coupling a gap in r²SCAN+rVV10 is usually too narrow, so it needn't be nearer the real one than the gap without."], "caution": "Some of these results are doubtful; see the notes after them.", "values": {"refractive_index_at_long_wavelengths": 1.61, "electronic_permittivity": 2.59, "refractive_index_at_589_nm": 1.62, "refractive_index_at_589_nm_by_polarisation": {"across c": 1.59, "along c": 1.68}, "birefringence_at_long_wavelengths": 0.088, "birefringence_at_589_nm": 0.087, "abbe_number": 53, "onset_of_direct_absorption_at_1_per_μm_eV": 4.79, "onset_above_band_gap_eV": 0.11, "onset_of_direct_absorption_at_10_per_μm_eV": 5.73, "direct_absorption_at_589_nm_per_μm": 0, "efficiency_of_an_ideal_solar_cell_0.5_μm_thick_by_direct_absorption_percent": 0.0}, "structure": {"origin_choice": 2, "cell": {"a": 6.993, "c": 9.052}, "sites": [["Li", "2a", 0.25, 0.75, 0], ["U", "2c", 0.25, 0.25, 0.3889], ["H", "8g", 0.0807, 0.1087, 0.8918], ["H", "8g", 0.0717, 0.8376, 0.2229], ["As", "2b", 0.25, 0.75, 0.5], ["O", "2c", 0.25, 0.25, 0.1914], ["O", "2c", 0.25, 0.25, 0.5863], ["O", "8g", 0.0283, 0.8052, 0.1231], ["O", "8g", 0.0713, 0.6824, 0.6134]], "relaxed_in": "r²SCAN+rVV10", "starting_structure": "a measured one, of the deuterated compound, from the Crystallography Open Database"}, "ground_state": {"method": "r²SCAN+rVV10", "program": "dft", "energy_above_hull_meV_per_atom": 0, "magnetic_order": "none"}, "notes_on_the_results": {"notes": ["Every transition is moved up by 2.07 eV, which without the coupling would make the least direct gap 5.02 eV, as in HSE06. The coupling narrows r²SCAN's least direct gap by 0.33 eV, to 2.62 eV, which the shift makes 4.69 eV. It narrows r²SCAN's band gap by 0.34 eV, and the same change turns the 5.02 eV in HSE06 into 4.68 eV.", "Some polarisation reaches 1 per μm at 4.75 eV, but from 5.04 to 5.29 eV none does, and only at 5.48 eV do they all. By axis, it is first reached at 4.75 eV across c and 5.48 eV along c. In between, the strongest absorption falls back to 0.33 per μm, at 5.15 eV.", "Up to 12 eV, the mean ε₂, smoothed, has peaks of 0.69 at 5.9 eV, 0.93 at 6.7 eV, 0.66 at 7.5 eV and 2.9 at 9.8 eV.", "Without the coupling, by the same functional and shift, absorption would reach 1 per μm at 5.31 eV, which is 0.29 eV above its band gap of 5.02 eV; the index at 589 nm would be 1.63; the Abbe number would be 53.2; a film's efficiency would be 0.0%.", "Local fields would lower the index and the absorption most for light polarised perpendicular to its layers. In our tests on four layered semiconductors, that index less the one within the layers was 0.2 to 0.6 too high, so a large birefringence may be half the real one, and a small one many times too small or of the wrong sign. With an empty 5f shell, the real absorption can begin far under HSE06's gap. UO₃'s begins about 1 eV under it (Wei et al., Chem. Sci. 16, 6744, 2025), and uranyl salts absorb from 2.5 eV (Skrodzki et al., Sci. Rep. 8, 11629, 2018), though our HSE06 gives UO₂F₂ a gap of 5.0 eV. r²SCAN misplaces the f levels of uranium, so the transitions from or to them are unreliable.", "A weaker band lies below the main absorption, and the onset at 1 per μm may be either's.", "A uranyl group also absorbs light from about 2.5 eV (Skrodzki et al., 2018, Sci. Rep. 8, 11629), by an excitation within the group, which a band gap leaves out."]}, "run_times": {"this_property": ["r²SCAN single point (42 atoms, 36 k-points): 28 s on 4 vCPUs (AMD EPYC).", "r²SCAN single point (42 atoms, 96 k-points): 15 s on 16 vCPUs (AMD EPYC).", "r²SCAN single point with band energies, 2 runs (42 atoms, 36 k-points): 11 s (bands at 17 k-points) and 15 s (bands at 37 k-points) on 16 vCPUs (AMD EPYC).", "HSE06 single point (42 atoms, 32 k-points): 2.7 min on 16 vCPUs (AMD EPYC).", "r²SCAN+SOC single point with band energies (42 atoms, 36 k-points, with a search for the band edges over many further k-points): 9.9 min on 16 vCPUs (AMD EPYC).", "r²SCAN+SOC single point with independent-particle optics (42 atoms, 32 k-points, 864-point k-mesh for the optics, 258 empty bands): 47 min on 32 vCPUs (AMD EPYC).", "r²SCAN single point with independent-particle optics (42 atoms, 32 k-points, 864-point k-mesh for the optics, 129 empty bands): 3.4 min on 16 vCPUs (AMD EPYC).", "r²SCAN single point with independent-particle optics (42 atoms, 36 k-points, 129 empty bands): 9.4 min on 4 vCPUs (AMD EPYC).", "Together these used 30 vCPU-hours."]}}